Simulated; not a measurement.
{"formula": "CaLuIO6", "space_group": "P-31c", "property": "spin–orbit splittings at the band edges", "method": {"name": "r²SCAN with spin–orbit coupling", "program": "dft", "known_error": "In our tests on 11 semiconductors with no atom heavier than tellurium, r²SCAN's split-off energies were typically 5% under the measured ones (in Carrier and Wei, arXiv:cond-mat/0403409), while its gaps are usually too narrow, and its spin splittings have had only one test against measurement (Sakano et al., arXiv:1205.3005)."}, "notes": ["The bands, and so the gap, were made self-consistent with spin–orbit coupling, with no atom moved.", "The crystal has an inversion, which with time reversal keeps every level twofold, so no band's spins are split.", "r²SCAN puts lutetium's filled 4f level too high, so it may form the valence top here or mix into it, where a real crystal's doesn't.", "The remaining notes are on the crystal's structure and ground state.", "The gap in r²SCAN is typically 20 to 30% too narrow, by our tests."], "structure": {"cell": {"a": 5.482, "c": 9.56}, "sites": [["Ca", "2b", 0, 0, 0], ["Lu", "2c", "1/3", "2/3", 0.25], ["I", "2d", "2/3", "1/3", 0.25], ["O", "12i", 0.045, 0.3872, 0.639]], "relaxed_in": "r²SCAN", "starting_structure": "a guess, made by putting other elements into another crystal's structure, and relaxing or resizing it with learned potentials"}, "values": {"r²SCAN_gap_without_the_coupling_eV": 3.28, "r²SCAN_gap_with_the_coupling_eV": 3.21, "valence_top_at": "M", "conduction_bottom_at": "Γ", "valence_spin_splitting_meV": 0, "valence_spin_splitting_coefficient_α_eV_Å": 0, "conduction_spin_splitting_meV": 0, "conduction_spin_splitting_coefficient_α_eV_Å": 0}, "ground_state": {"method": "r²SCAN", "program": "dft", "energy_above_hull_meV_per_atom": 10, "magnetic_order": "none"}, "notes_on_the_results": {"notes": ["Without the coupling, neither edge is a threefold level that lies clear of the other bands, so no split-off energy is given."]}, "run_times": {"this_property": ["r²SCAN+SOC single point with band energies (18 atoms, 48 k-points, with a search for the band edges over many further k-points): 9 s on 16 vCPUs (AMD EPYC)."]}}